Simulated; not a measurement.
{"formula": "Cs2PdI6", "space_group": "Fm-3m", "property": "shifts of the vibrations at Γ with pressure", "method": {"name": "harmonic modes at Γ, from force constants by displacements in r²SCAN+rVV10, in cells with 2% less and more volume, with the shape and atoms relaxed", "program": "The DFT code, with our own scripts for the modes and their slopes", "known_error": "In our only test on a metal, Sb, the slope was nearly twice the measured one, while in 14 insulators without moments, half of 62 measured slopes, all under 10 cm⁻¹ per GPa, were met within 0.4."}, "notes": ["A Grüneisen parameter is −d ln ν/d ln V, and a slope is that times the frequency over the bulk modulus, both at zero pressure and 0 K.", "Under 50 cm⁻¹ neither a Grüneisen parameter nor a slope counts as a value, since a small error in the forces can change them much.", "In our tests, two codes' Grüneisen parameters differed by up to 0.15 for lines above 170 cm⁻¹, and mostly by up to 0.4 for those from 90 to 150, and none under 90 was compared. For a line near 90 cm⁻¹ that pressure softens fast, they were −5.9 and −4.4.", "In our tests on 20 non-magnetic metals in r²SCAN, 1.5 times the k-points along each axis changed the highest line's Grüneisen parameter by 3% or less in 18, and by 10 and 14% in the other two.", "The k-points can move a metal's low modes far: in our tests a denser mesh raised one by half in one metal, and made a large imaginary one real in another.", "The values leave out spin–orbit coupling."], "caution": "Some of these results are doubtful; see the notes after them.", "structure": {"cell": {"a": 11.288}, "sites": [["Cs", "8c", 0.25, 0.25, 0.25], ["Pd", "4a", 0, 0, 0], ["I", "24e", 0.2398, 0, 0]], "relaxed_in": "r²SCAN+rVV10", "starting_structure": "a measured one from the Crystallography Open Database"}, "values": {"highest_mode_slope_cm-1_per_GPa": 3.4, "highest_mode_gruneisen_parameter": 0.25, "least_gruneisen_parameter_of_modes_from_50_cm-1": 0.1, "modes": [{"frequency_cm-1": 29, "symmetry": "T1g", "allowed_in": "neither Raman nor infrared", "gruneisen_parameter": null, "slope_cm-1_per_GPa": null, "kinetic_energy_and_motion": "I 100%; turns PdI₆ groups"}, {"frequency_cm-1": 44, "symmetry": "T2g", "allowed_in": "Raman", "gruneisen_parameter": null, "slope_cm-1_per_GPa": null, "kinetic_energy_and_motion": "Cs 80%, I 20%"}, {"frequency_cm-1": 55, "symmetry": "T1u", "allowed_in": "infrared", "gruneisen_parameter": 1.9, "slope_cm-1_per_GPa": 7.0, "kinetic_energy_and_motion": "Cs 69%, I 24%"}, {"frequency_cm-1": 62, "symmetry": "T2u", "allowed_in": "neither Raman nor infrared", "gruneisen_parameter": 1.0, "slope_cm-1_per_GPa": 4.1, "kinetic_energy_and_motion": "I 100%; bends PdI₆ groups"}, {"frequency_cm-1": 82, "symmetry": "T2g", "allowed_in": "Raman", "gruneisen_parameter": 1.6, "slope_cm-1_per_GPa": 8.6, "kinetic_energy_and_motion": "I 80%, Cs 20%; bends PdI₆ groups"}, {"frequency_cm-1": 89, "symmetry": "T1u", "allowed_in": "infrared", "gruneisen_parameter": 0.8, "slope_cm-1_per_GPa": 4.8, "kinetic_energy_and_motion": "I 88%; bends PdI₆ groups"}, {"frequency_cm-1": 110, "symmetry": "Eg", "allowed_in": "Raman", "gruneisen_parameter": 0.1, "slope_cm-1_per_GPa": 0.4, "kinetic_energy_and_motion": "I 100%; stretches Pd–I antisymmetrically"}, {"frequency_cm-1": 134, "symmetry": "A1g", "allowed_in": "Raman", "gruneisen_parameter": 0.5, "slope_cm-1_per_GPa": 4.5, "kinetic_energy_and_motion": "I 100%; stretches Pd–I symmetrically"}, {"frequency_cm-1": 199, "symmetry": "T1u", "allowed_in": "infrared", "gruneisen_parameter": 0.25, "slope_cm-1_per_GPa": 3.4, "kinetic_energy_and_motion": "Pd 79%, I 21%; stretches Pd–I antisymmetrically"}], "bulk_modulus_GPa": 15}, "ground_state": {"method": "r²SCAN+rVV10", "program": "dft", "energy_above_hull_meV_per_atom": 0, "magnetic_order": "none"}, "notes_on_the_results": {"notes": ["If it's really a metal, free electrons largely hide the infrared lines.", "A separate calculation of its harmonic spectrum, by frozen waves, found no imaginary mode at its own wavevectors.", "The remaining notes are on the crystal's structure and ground state.", "Learned potentials relaxed some other structures of this formula and put them higher, and DFT didn't calculate them, so one may still be lower.", "The ground state's bands, in r²SCAN+rVV10, touch or overlap only slightly, and that functional can close a real gap.", "Spin–orbit coupling takes the ground state's density of states at the Fermi level from 0.10 to 0.07 per eV per atom."]}, "run_times": {"this_property": ["r²SCAN+rVV10 relaxation in a fixed cell, 3 runs (9 atoms, 7×7×7 k-mesh): from 8 s to 14 s (both of those: 3 steps) on 16 vCPUs (Intel Xeon), summing to 34 s.", "r²SCAN+rVV10 finite-difference Γ-point phonons with their ground state, 3 runs (9 atoms, 7×7×7 k-mesh): 3.3 to 4.6 min each on 16 vCPUs (Intel Xeon), summing to 12 min.", "Together these used 3.3 vCPU-hours."]}}